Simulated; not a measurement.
{"formula": "Ag3Ni2RhO6", "space_group": "C2/m", "property": "electric field gradients and quadrupole couplings", "method": {"name": "r²SCAN+U (U = 2.4 eV on Ni)", "program": "our DFT code", "known_error": "In our tests on 74 crystals, none a known magnet or with a U, 83 quadrupole couplings lay typically 10% from the measured ones, but small ones can be far off, and in four salts with nearly degenerate d orbitals Fe's Mössbauer splittings were mostly 1.6 to 3 times too large."}, "notes": ["The gradients are for atoms at rest. Vzz is the tensor's principal value of largest size. A coupling is the size of eQVzz/h, for the isotope's tabulated quadrupole moment Q (Stone, IAEA, INDC(NDS)-0833, 2021). A site's number counts its element's sites in the structure's order.", "The gradient at Ni is less sure than the known error says. In our repeats of gradients over 0.3 × 10²¹ V/m² that passed our other checks, our DFT code's and VASP's sizes differed by over a quarter at 17 of 48 sites of Ni and 12 of 44 of Ir, against 4% of all others.", "The gradients are those of the magnetic state, whose order, uneven filling of the orbitals or slight distortion can give a site a gradient or an asymmetry that the structure's symmetry forbids. Where it makes a site's atoms differ, the largest is given. An NQR line leaves out the hyperfine field of that order, which would split it.", "The remaining notes are on the crystal's structure and ground state.", "r²SCAN+U can choose the wrong magnetic order, or give one to a crystal that really has none."], "caution": "Some of these results are doubtful; see the notes after them.", "values": {"sites": {"Ag1": {"Vzz_1e21_V_per_m2": 11.4, "asymmetry": 0.25}, "Ag2": {"Vzz_1e21_V_per_m2": 12.5, "asymmetry": 0.21}, "Ni": {"Vzz_1e21_V_per_m2": -0.82, "asymmetry": 0.08, "isotope": "61Ni", "quadrupole_coupling_size_MHz": 3.22, "highest_NQR_line_MHz": 1.61}, "Rh": {"Vzz_1e21_V_per_m2": null}, "O1": {"Vzz_1e21_V_per_m2": 3.33, "asymmetry": 0.63, "Vzz_axis": "at 20° to its shortest bond (to Rh)", "isotope": "17O", "quadrupole_coupling_size_MHz": 2.06, "highest_NQR_line_MHz": 0.58}, "O2": {"Vzz_1e21_V_per_m2": -4.02, "asymmetry": 0.82, "Vzz_axis": "at 87° to its shortest bond (to Rh)", "isotope": "17O", "quadrupole_coupling_size_MHz": 2.49, "highest_NQR_line_MHz": 0.679}}}, "structure": {"cell": {"a": 5.251, "b": 8.903, "c": 6.191, "beta": 110.06}, "sites": [["Ag", "2a", 0, 0, 0], ["Ag", "4g", 0, 0.3316, 0], ["Ni", "4h", 0, 0.3341, 0.5], ["Rh", "2c", 0, 0, 0.5], ["O", "4i", 0.3969, 0, 0.6842], ["O", "8j", 0.0974, 0.1634, 0.3206]], "relaxed_in": "r²SCAN+U (U = 2.4 eV on Ni)", "starting_structure": "a calculated one from the Alexandria database"}, "ground_state": {"method": "r²SCAN+U", "program": "our DFT code", "energy_above_hull_meV_per_atom": 91, "magnetic_order": "ferrimagnetic"}, "notes_on_the_results": {"notes": ["In 10²¹ V/m², Vzz comes out as −0.39 (asymmetry 0.44) at Rh. That isn't given as a value, since it changes much with the k-points.", "By Löwdin's projections, O1's p orbital along the axis of Vzz holds 1.61 electrons, and the two across it 1.71 each on average; O2's p orbital along the axis of Vzz holds 1.74 electrons, and the two across it 1.64 each on average. These counts move charge from anions to cations, so they compare only between sites with like neighbours, and to about 0.03 electron. In our tests an imbalance of under 0.2 electron followed the gradient poorly.", "At Ag1, Ag2 and Ni, a coarser mesh of k-points may change the gradient by up to a quarter, or by 0.04 × 10²¹ V/m² where it is small.", "Where the asymmetry is near 1, Vzz's sign and axis say little.", "The remaining notes are on the crystal's structure and ground state.", "The crystal lies 91 meV per atom above another structure of this formula, one built by analogy with a form of Li₃Ni₂RhO₆, in space group C2/m too but with its atoms arranged differently.", "The electrons with a U may settle in several states, and this is the lowest that a search found in this cell.", "The crystal comes out as a metal with its U, which suits insulators: a U favours moments, and an order of charges or orbitals that would open a gap can be missed.", "The ground state leaves out spin–orbit coupling, which is strong on Rh, and can change or remove the moments, and with them the order and any gap."]}, "run_times": {"this_property": ["Our DFT code, r²SCAN+U single point with electric field gradients, 2 runs (12 atoms, spin-polarised): 60 s (672 k-points) and 1.9 min (1,440 k-points) on 16 vCPUs (Intel Xeon).", "Our DFT code, r²SCAN+U single point (12 atoms, 800 k-points, spin-polarised): 1.9 min on 16 vCPUs (Intel Xeon).", "Together these used 77 vCPU-minutes."]}}